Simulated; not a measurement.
{"material": "A free film of layered hexagonal (P6₃/mmc) GaN with (0001) faces, 6 layers of cations thick, at its crystal's own lattice, bare", "series": ["A free film of GaN, about 1.5 nm thick, at its crystal's own lattice, bare. What changes is the phase and its face.", "A free film of a compound in the phase layered hexagonal (P6₃/mmc) with (0001) faces, 6 layers of cations thick, at its crystal's own lattice, bare. What changes is the compound.", "A free film of layered hexagonal (P6₃/mmc) GaN with (0001) faces, at its crystal's own lattice, bare. What changes is the thickness."], "method": "Plane-wave PAW DFT in VASP 6.6.1, with static nuclei and a 600 eV cutoff, on a neutral periodic film of Ga6N6 with 14 Å of vacuum and a dipole correction. It was cut from the crystal's r²SCAN+rVV10 structure (indexed on a cell of 3.314, 3.314 and 4.694 Å at 90.0°, 90.0° and 120.0°), with a face of 3.314 × 3.314 Å at 60.0°. Energies are on a 3×6 k-mesh that is shifted off Γ. Levels are on a 6×6 one with Γ, which can miss a band's edge, and so are HSE06's energies, as differences from r²SCAN+rVV10's. One-shot HSE06 is HSE06's energy and levels on r²SCAN+rVV10's orbitals, without self-consistency. There is no vibrational energy, substrate or electrode. The learned potential PET-MAD, with an electrostatic term of ours, relaxed 114 arrangements of a face on 1 cut between the layers of cations, with the inside held, and then 10 whole films. With its steps, r²SCAN+rVV10 relaxed 1 structure. No larger cell was searched, and no other phase unless the film fell into it. Every atom was free, with no symmetry. The other functionals' values are single points on that structure and on its crystal's. By our own marks, a film keeps its phase if at most a twentieth of its middle layers' bonds break, as few are new, and as vectors they lie within 0.28 Å of the crystal's on average. A bond that moves by over 1.2 Å counts as broken.", "known_errors": ["r²SCAN+rVV10's bare surface energies, as means over Wulff shapes, against 17 measured on oxides, nearly all by calorimetry on powders: 28% off on average (our mark is 25%), and 7 are too large in size; the changes between them are 79% off (mark 50%), and 37 of 49 go the right way. This missed our marks. The measurements disagree too: monoclinic ZrO2 has 3.45 J/m² by its heat of solution (Radha et al., 2009), and 1.93 by that of adsorbing water (Drazin and Castro, 2015).", "r²SCAN+rVV10's shifts of the outer atoms, against 18 from diffraction on TiO2, Al2O3, MgO and ZnO: 64% off on average (our mark is 40%), and 12 are too large in size; 16 of 18 have the right sign. This missed our marks.", "The crystals' ionisation energies in HSE06, one-shot or self-consistent, against 9 from photoemission on oxides and GaN: 7% off on average (our mark is 10%), and 3 are too large in size; the changes between them are 71% off (mark 50%), and 24 of 27 go the right way. This missed our marks.", "A search with twice the effort, from another seed, found a lower form, by over 0.02 J/m², in 0 of 40 bare films that keep their phase. The largest gain was 0.00 J/m², or 0% of their mean surface energy.", "The records give the forms so found, but a film with no such start may have missed as much.", "In PBEsol, Quantum ESPRESSO's energies for each area differ from VASP's by 1.1% on average, in 82 of our bare films.", "On average over the 22 of our bare GaN films that had both, one-shot HSE06 differs from self-consistent HSE06 by 0.2% in the energy for each area, +0.15 eV (+2.4%) in the ionisation energy and -0.00 eV (-0.1%) in the gap."], "thickness_at_the_crystal's_density_nm": 1.41, "r²SCAN+rVV10_phase": "Of the 20 bonds that its middle has as cut, it has broken 0, and it has made 0 new. As vectors they lie 0.02 Å from the crystal's. The coordination there is 3.5. So it keeps its phase.", "energies": {"about": "The film's energy over that of its crystal, for the area of its two faces, so it's their mean.", "surface_energy_J_per_m2": {"r²SCAN+rVV10": 0.64, "r²SCAN": 0.41, "PBEsol": 0.398, "LDA": 0.527, "one-shot HSE06": 0.319, "HSE06": 0.319, "spread_as_percent_of_the_main_value": 50}, "the_compound's_usual_phase": "wurtzite (P6₃mc)", "the_film's_energy_over_that_phase's_crystal_meV_per_cation": {"r²SCAN+rVV10": 618.1, "r²SCAN": 579.3, "PBEsol": 549.6, "LDA": 591.1, "one-shot HSE06": 557.8, "HSE06": 556.4}, "its_own_crystal's_part_of_that_meV_per_cation": {"r²SCAN+rVV10": 491.3, "r²SCAN": 498.2, "PBEsol": 470.8, "LDA": 486.9, "one-shot HSE06": 494.8, "HSE06": 493.2}}, "r²SCAN+rVV10_stress": {"about": "The film's stress beyond its crystal's, as the mean of its two faces. It's positive where a face would shrink, and x is along the cell's first axis.", "surface_stress_N_per_m": {"xx": 2.1, "yy": 2.1, "xy": -0.01}}, "levels_eV": {"the_top's_vacuum_over_the_bottom's": {"r²SCAN+rVV10": 0.01, "r²SCAN": 0.01, "PBEsol": 0.01, "LDA": 0.01, "HSE06": 0.01}, "about_the_edges": "Against the vacuum beside each face. The film's own edges are its last filled and first empty levels, wherever in the film they lie. The crystal's edges are those of the bulk, placed by the mean potential at the middle layers' cations, so they leave out surface states and confinement.", "the_film's_own_edges": {"r²SCAN+rVV10": {"top": {"ionisation_energy": 5.33, "electron_affinity": 3.25}, "bottom": {"ionisation_energy": 5.33, "electron_affinity": 3.24}, "gap": 2.09}, "one-shot HSE06": {"top": {"ionisation_energy": 5.83, "electron_affinity": 2.93}, "bottom": {"ionisation_energy": 5.82, "electron_affinity": 2.93}, "gap": 2.89}, "HSE06": {"top": {"ionisation_energy": 5.67, "electron_affinity": 2.75}, "bottom": {"ionisation_energy": 5.66, "electron_affinity": 2.74}, "gap": 2.92}}, "the_crystal's_edges": {"r²SCAN+rVV10": {"top": {"ionisation_energy": 5.01, "electron_affinity": 3.16}, "bottom": {"ionisation_energy": 5.0, "electron_affinity": 3.15}, "gap": 1.85}, "one-shot HSE06": {"top": {"ionisation_energy": 5.47, "electron_affinity": 2.85}, "bottom": {"ionisation_energy": 5.46, "electron_affinity": 2.84}, "gap": 2.63}, "HSE06": {"top": {"ionisation_energy": 5.31, "electron_affinity": 2.62}, "bottom": {"ionisation_energy": 5.3, "electron_affinity": 2.61}, "gap": 2.68}}}, "r²SCAN+rVV10_structure": {"about": "Coordinations are Hoppe's effective ones, with their weighted bond lengths. An anion's charge is Bader's, with its hydrogens'. A face's anions are those down to 1.2 Å under its outer layer of cations.", "space_group_within_0.05_A": "P-3m1", "its_cut_leaves_two_like_faces": true, "the_crystal": {"coordination": 3.5, "bond_A": 1.94, "bader_charge_e": 1.67, "anions": ["2 N on 5 cations at 2.09 Å, -1.67 e"]}, "layers_of_cations_from_the_top": {"coordination": [3.4, 3.5, 3.5, 3.5, 3.5, 3.4], "bond_A": [1.934, 1.943, 1.941, 1.941, 1.943, 1.933], "bader_charge_e": [1.62, 1.67, 1.67, 1.67, 1.67, 1.62]}, "spacings_between_them_A": [2.252, 2.367, 2.334, 2.367, 2.252], "their_changes_from_the_crystal's_percent": [-4.1, 0.9, -0.5, 0.9, -4.1], "each_face's_anions_and_any_foreign_ones_inside": {"top": ["1 N on 4 cations at 2.01 Å, -1.61 e"], "bottom": ["1 N on 4 cations at 2.01 Å, -1.61 e"]}, "cell_A": [[3.314, 0.0, 0.0], [1.657, 2.87, 0.0], [0.0, 0.0, 25.7]], "fractional_positions": {"N": "0.3335 0.3357 0.7271; 0.6670 0.6685 0.6368; 0.3343 0.3335 0.5456; 0.6682 0.6652 0.4545; 0.3355 0.3303 0.3632; 0.6689 0.6632 0.2729", "Ga": "0.6668 0.6691 0.7251; 0.3337 0.3351 0.6375; 0.6677 0.6669 0.5454; 0.3349 0.3319 0.4546; 0.6689 0.6636 0.3625; 0.3357 0.3298 0.2749"}}, "run_times": ["a crystal's r²SCAN+rVV10 relaxation in VASP, with steps from PET-MAD, 2 runs (4 atoms): 391 to 715 s each on 8 vCPUs (AMD EPYC).", "a search of the faces with the learned potential PET-MAD, 2 runs (12 atoms): 98 to 101 s each on 16 vCPUs (AMD EPYC).", "a film's r²SCAN+rVV10 relaxation in VASP, with steps from PET-MAD (12 atoms): 330 s on 8 vCPUs (AMD EPYC).", "a film's single points in VASP, in r²SCAN+rVV10, r²SCAN, PBEsol and the LDA, with Bader's charges by critic2 (12 atoms): 528 s on 8 vCPUs (Intel Xeon).", "a film's one-shot HSE06 single point in VASP, after one in r²SCAN+rVV10 (12 atoms): 697 s on 8 vCPUs (Intel Xeon).", "a film's HSE06 single point in VASP, after one in r²SCAN+rVV10 (12 atoms): 2,347 s on 32 vCPUs (AMD EPYC).", "a crystal's single points in VASP, in r²SCAN+rVV10, r²SCAN, PBEsol and the LDA, with Bader's charges by critic2, 3 runs (4 atoms): 137 to 389 s each on 8 vCPUs (AMD EPYC).", "a crystal's one-shot HSE06 single point in VASP, after one in r²SCAN+rVV10, 3 runs (4 atoms): 320 to 575 s each on 8 vCPUs (AMD EPYC).", "a crystal's HSE06 single point in VASP, after one in r²SCAN+rVV10, 3 runs (4 atoms): 1,129 to 1,666 s each on 32 vCPUs (AMD EPYC, Intel Xeon)."]}